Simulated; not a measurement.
{"formula": "NaLaTiO4", "space_group": "P4/nmm", "property": "Seebeck coefficient against doping and temperature", "of": {"carriers": "electrons"}, "method": {"name": "Boltzmann equation at a constant relaxation time, on HSE06's bands with spin–orbit coupling, as our own script fitted them to its levels and r²SCAN's", "program": "The DFT code and BoltzTraP2 26.3.1", "known_error": "In our only tests with gaps over 1 eV in r²SCAN, on three oxides and TiCoSb, whose gaps reach 2.2 eV, it fell short of all 14 measured coefficients, typically by a third. Our checks add no k-points between the lines that a note describes, so a value can occasionally be off by several times what they show, above all where many bands cross near an edge, as in a supercell."}, "notes": ["Each mass is that of one parabolic band with as many electrons and the same conductivity or Seebeck coefficient.", "While one sign of carrier conducts, the coefficient depends on how the relaxation time changes with energy, and not on its length. The second set of values has scattering in proportion to the density of states, which in doped crystals missed measurements by more, nearly always falling short, and sometimes had the wrong sign.", "The highest power factor is sought among the dopings of 10¹⁷ to 10²¹ per cm³ that give the coefficient the carriers' own sign, and leave the Fermi level within 0.5 eV of the gap.", "Doping only moves the Fermi level in the static crystal's bands, which is crude at 10²¹ per cm³. Phonon drag and polarons are left out, and whether the crystal can be so doped or so heated isn't calculated.", "The remaining notes are on the crystal's structure and ground state.", "In a wide-gap oxide of Ti, V, Nb, Ta, Mo or W, the gap in r²SCAN is typically 0 to 15% below the measured edge of absorption, by our tests."], "caution": "Some of these results are doubtful; see the notes after them.", "values": {"net_doping_per_cm3": [1e+18, 1e+19, 1e+20, 1e+21], "seebeck_coefficient_microvolt_per_K": {"300 K": [-563, -365, -168, -26], "600 K": [-623, -424, -226, -54], "900 K": [-658, -460, -262, -81]}, "seebeck_coefficient_with_scattering_by_density_of_states_microvolt_per_K": {"300 K": [-560, -362, -164, -20], "600 K": [-617, -418, -220, -39], "900 K": [-648, -449, -250, -58]}, "seebeck_coefficient_by_axis_microvolt_per_K": {"a": {"300 K": [-563, -365, -168, -26], "600 K": [-623, -424, -226, -54], "900 K": [-658, -460, -262, -81]}, "c": {"300 K": [null, null, null, null], "600 K": [null, null, null, null], "900 K": [null, null, null, null]}}, "conductivity_over_relaxation_time_1e18_per_ohm_m_s": {"300 K": [0.032, 0.32, 3.2, 28], "600 K": [0.031, 0.31, 3.1, 27], "900 K": [0.03, 0.3, 3.0, 27]}, "conductivity_over_relaxation_time_by_axis_1e18_per_ohm_m_s": {"a": {"300 K": [0.048, 0.48, 4.8, 42], "600 K": [0.047, 0.47, 4.6, 41], "900 K": [0.045, 0.45, 4.5, 40]}, "c": {"300 K": [null, null, null, null], "600 K": [null, null, null, null], "900 K": [null, null, null, null]}}, "fermi_level_above_the_conduction_band_bottom_eV": {"300 K": [-0.12, -0.06, 0.02, 0.26], "600 K": [-0.27, -0.15, -0.02, 0.25], "900 K": [-0.44, -0.26, -0.07, 0.24]}, "conductivity_mass_in_electron_masses": {"300 K": [0.88, 0.88, 0.88, 1.0], "600 K": [0.9, 0.91, 0.91, 1.0], "900 K": [0.94, 0.94, 0.95, 1.1]}, "seebeck_mass_in_electron_masses": {"300 K": [1.7, 1.7, 1.6, 0.86], "600 K": [1.4, 1.4, 1.3, 0.91], "900 K": [1.2, 1.2, 1.2, 0.94]}, "highest_power_factor_over_relaxation_time_1e10_W_per_m_K2_s": {"300 K": 9.0, "600 K": 17, "900 K": 25}, "doping_at_that_power_factor_per_cm3": {"300 K": 1e+20, "600 K": 2e+20, "900 K": 3e+20}, "seebeck_coefficient_at_that_power_factor_microvolt_per_K": {"300 K": -168, "600 K": -171, "900 K": -171}, "gap_of_these_bands_eV": 4.25}, "structure": {"origin_choice": 2, "cell": {"a": 3.756, "c": 13.123}, "sites": [["Na", "2c", 0.25, 0.25, 0.0832], ["La", "2c", 0.25, 0.25, 0.3898], ["Ti", "2c", 0.25, 0.25, 0.777], ["O", "2c", 0.25, 0.25, 0.5709], ["O", "2c", 0.25, 0.25, 0.9094], ["O", "4f", 0.75, 0.25, 0.2593]], "relaxed_in": "r²SCAN", "starting_structure": "a calculated one from the Materials Project"}, "ground_state": {"method": "r²SCAN", "program": "dft", "energy_above_hull_meV_per_atom": 2, "magnetic_order": "none"}, "notes_on_the_results": {"notes": ["The bands are r²SCAN's, corrected by a fit to HSE06's own levels at 40 k-points. Near the edges the fit misses a point that is left out of it by about 3 meV, on average.", "The bands have a gap of 4.25 eV, against a gap of 3.02 eV in r²SCAN with spin–orbit coupling. HSE06 places f bands only roughly, so these results would be unreliable if the narrow f bands of La lay near a band edge, which this calculation doesn't tell.", "The sums count the calculated bands' states within 1.2 eV of the band edges, with BoltzTraP2's limit on the Fermi function's argument (fd._FD_XMAX) set to 60. For the second set, our script finds the mean squared velocity at each energy in bins of 0.005 meV, on up to eight randomly shifted k-meshes.", "BoltzTraP2 interpolated the bands from 495 k-points that symmetry leaves distinct, and misses further points near the edges by about 1 meV. The crystal's lattice planes lie up to 13.1 Å apart, so each k-point near a band edge was put on a line of 16 across the zone, at right angles to those planes. As a check, the sums were repeated with lines of half as many, and with a Fourier series that is smoother from one line to the next, each time with other random shifts. That changes the given tables of Seebeck coefficients and conductivities by 5% or less, with a coefficient's size taken as at least 86 μV/K and at most 500. Any that it changes by over 5%, or doesn't give, is null, as is an axis's coefficient wherever its conductivity is. So is any mass or power factor that rests on one, or itself changes by over 10%, or whose best doping isn't settled. The values along an axis are null wherever it conducts under 2% as well as the best, since the fit's errors of a few meV can exceed the bands' own dispersion along it.", "The values without an axis are for grains of all orientations side by side. It can conduct under 5% as well along c as it does at best, so the coefficient there is of little use."]}, "run_times": {"this_property": ["r²SCAN+SOC single point with band energies, 4 runs (14 atoms, 50 k-points): from 7 s (bands at 10 k-points) to 36 s (bands at 112 k-points) on 16 vCPUs, summing to 61 s.", "r²SCAN+SOC single point with band energies (14 atoms, 50 k-points, bands at 3 k-points): 15 s on 4 vCPUs (Intel Xeon).", "Gaussian-process model of a hybrid's correction to the bands, 3 runs: 1 to 2 s each on 4 vCPUs (AMD EPYC), summing to 4 s.", "HSE06+SOC single point with band energies, 2 runs (14 atoms, 36 k-points, light settings): 66 s (bands at 12 k-points) and 80 s (bands at 18 k-points) on 16 vCPUs (AMD EPYC).", "r²SCAN+SOC single point with band energies, 3 runs (14 atoms, 50 k-points): from 30 s (bands at 121 k-points) to 88 s (bands at 122 k-points) on 16 vCPUs (Intel Xeon), summing to 2.5 min.", "BoltzTraP2, band interpolation and Boltzmann transport, 3 runs (14 atoms, 13 bands): from 35 s (272 irreducible k-points) to 50 s (495 irreducible k-points) on 4 vCPUs (AMD EPYC), summing to 2.1 min.", "Together these used 1.7 vCPU-hours."]}}